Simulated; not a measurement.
{"formula": "SrCaMgZn", "space_group": "F-43m", "property": "orbital make-up of the electronic states", "method": {"name": "r²SCAN, with Löwdin's projections of the states", "program": "our DFT code", "known_error": "In our tests on 61 crystals, our DFT code and VASP agreed within 0.05 eV on a centre and 1 point on a share nine times in ten, but another choice of orbitals often changes a share by 10 to 60% of itself, and typically moves a centre by 0.1 eV, or by 0.3 for an early metal's d and 0.7 for a metal's p."}, "notes": ["Our DFT code projects the states on free atoms' orbitals, made orthogonal by Löwdin's method, and our own script averages over energy, so counts and shares are approximate.", "A shell's centre is the mean energy of the middle 80% of its filled states, over all its element's atoms, and its marks are the means around their 10% and 90% points. Its count includes its share of the bonds, so a formally empty shell has one too.", "In our tests against measurement (in arXiv:1505.05245 and arXiv:2007.11150), r²SCAN put the d states of Zn and Cd 1.6 to 3.2 eV too high.", "Energies are from the Fermi level, and states are counted down to −17 eV. A shell may have gaps between its marks, so its centre is a mean and needn't be a level. Weight in a distant band can pull a mark far out, and the centre too.", "Densities of states are of both spins, and are converged to about 5%, except beside narrow peaks and in dips. Those at the Fermi level are averaged over about 0.1 eV, so beside a steep edge they take in its tail.", "The empty d shells of Sr and Ca are projected on for the shares, and not for the counts.", "The d shells of Sr and Ca are wide enough to take in part of the neighbours' states, so their weight at the Fermi level can be too high."], "caution": "Some of these results are doubtful; see the notes after them.", "structure": {"cell": {"a": 7.858}, "sites": [["Sr", "4a", 0, 0, 0], ["Ca", "4b", 0.5, 0.5, 0.5], ["Mg", "4c", 0.25, 0.25, 0.25], ["Zn", "4d", 0.75, 0.75, 0.75]], "relaxed_in": "r²SCAN", "starting_structure": "a calculated one from the Alexandria database"}, "values": {"filled_shells": {"Zn 3d": {"electrons_per_atom": 10.0, "centre_eV": -7.0, "lower_mark_eV": -7.0, "upper_mark_eV": -7.0}}, "states_at_the_fermi_level_per_eV_per_atom": 0.79, "mean_states_per_eV_per_atom_in_ranges_from_the_fermi_level": {"−1.5 to 0 eV": 0.59, "−0.3 to 0 eV": 0.79, "0 to 0.3 eV": 0.69, "0 to 1.5 eV": 0.59}, "shares_at_the_fermi_level_percent": {"Sr 4d": 36, "Ca 3d": 20, "the rest": 44}, "states_at_the_fermi_level_per_eV_per_atom_of_its_element": {"Sr 4d": 1.13, "Ca 3d": 0.64, "Zn 3d": 0.004}}, "ground_state": {"method": "r²SCAN", "program": "our DFT code", "energy_above_hull_meV_per_atom": 94, "magnetic_order": "none"}, "notes_on_the_results": {"notes": ["Within 1.5 eV of the Fermi level the density of states, per eV and atom and averaged over about 0.1 eV, is highest (1.06) at −0.45 eV. It stays above half of that from −0.72 to +0.58 eV. Within 1.5 eV of the Fermi level it is lowest (0.27) at the lower end of that range.", "The rest of the states lies in shells that aren't named, such as most elements' outer s, or in no orbital, as between the atoms. At the Fermi level it is so large that the named shells are a poor description. Most metals' empty p shells aren't projected on, so their neighbours' counts and shares take in part of that weight."]}, "run_times": {"this_property": ["Our DFT code, r²SCAN single point with density of states, 2 runs (4 atoms, 8×8×8 k-mesh, 15×15×15 k-mesh for the density of states): 33 to 34 s each on 4 vCPUs (Intel Xeon).", "Of these, the runs added for the analysis of the shells (methods run: r²SCAN) used 2.3 vCPU-minutes.", "Of these, the runs added for the analysis of the Fermi level (methods run: r²SCAN) used 2.2 vCPU-minutes.", "A calculation may also rest on runs that weren't added for it."]}}